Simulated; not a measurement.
{"formula": "NbCrFe", "space_group": "Imma", "property": "magnetic ground state among collinear orders", "method": {"name": "r²SCAN", "program": "dft", "known_error": "On metals of V to Ni other than oxides and halides in our tests, it told rightly whether a magnet has a net moment or is an antiferromagnet in 82 of 96, made strong magnets' net moments 14% too large on average, and gave moments to 13 of 22 that have no magnetic order. Its competing phases and elements may have used any of our builds. Put on one zero, their energies agreed within 0.13 meV per atom in nine of ten, but about one magnetic run in fifty ended in another state."}, "notes": ["The moments are spins alone, and a site's is that within a sphere whose radius is about 0.4 of its atom's shortest bond.", "r²SCAN puts the magnetic metals Cr, Fe and Co too low in energy beside many of their compounds, so one that has been made can seem unstable, most of all where that element is among its competing phases.", "Plain r²SCAN's moments in the antiferromagnetic metals that we tested were about right where the measured ones are large, but 1 to 2 μB too high where those are about 2 μB or less. Plain r²SCAN also gives moments, small or large, to many metals that have no magnetic order."], "caution": "Some of these results are doubtful; see the notes after them.", "structure": {"cell": {"a": 4.797, "b": 4.864, "c": 7.037}, "sites": [["Nb", "4e", 0, 0.25, 0.6237], ["Cr", "4c", 0.25, 0.25, 0.25], ["Fe", "4a", 0, 0, 0]], "relaxed_in": "r²SCAN", "starting_structure": "a calculated one from the Alexandria database"}, "values": {"magnetic_order": "antiferromagnetic", "kind_of_order_is_decided_in_this_method": true, "net_moment_μB_per_formula_unit": 0.0, "site_moments_μB": {"Nb": [0.04, -0.04], "Cr": [1.22, -1.22, 0.0], "Fe": [2.34, -2.34]}, "list_of_orders": [{"order": "the ground state's order (spins opposed in none of the Fe–Fe pairs at 2.43 Å, all of the Cr–Fe pairs at 4.18 Å, none at 4.22 Å and half of the Fe–Fe pairs at 4.24 Å)", "energy_meV_per_magnetic_atom": -32}, {"order": "spins opposed in all of the Cr–Cr pairs at 2.40 Å, none of the Fe–Fe pairs at 2.43 Å, half of the Cr–Fe pairs at 4.18 Å, half at 4.22 Å and none of the Fe–Fe pairs at 4.24 Å (1.1 μB on Cr)", "energy_meV_per_magnetic_atom": -2.6}, {"order": "parallel spins (0.4 μB on Cr)", "energy_meV_per_magnetic_atom": 0}]}, "ground_state": {"method": "r²SCAN", "program": "dft", "energy_above_hull_meV_per_atom": 108}, "notes_on_the_results": {"notes": ["By their coarse meshes of k-points, the list's energies can be several meV off.", "Another structure of this formula, one from the Materials Project in space group Amm2, lies 7 meV per atom below the crystal.", "Spins are parallel out to 2.45 Å, and opposed in all of the Cr–Fe pairs at 4.19 Å and in none at 4.22 Å. The spins form alternating (101) layers, 4.0 Å apart.", "This is the lowest state found from 19 collinear starts. The list's distances and energies, per magnetic atom, are from rougher runs with fewer k-points, on the structure relaxed from parallel spins. With the two compared states relaxed and with the full k-points, this state lies 41 meV per magnetic atom below parallel spins. The list leaves out further states, from +40 up. The atoms that count as magnetic here are half of the Cr and all of the Fe.", "In its magnetic order, a distortion strains the crystal by up to 1.5%, which is averaged out in the structure that is given."]}}